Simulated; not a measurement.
{"formula": "Fe6CoRh", "space_group": "P4/mmm", "property": "magnetocrystalline anisotropy and orbital moments", "method": {"name": "r²SCAN with spin–orbit coupling, in the projected form, by second variation, summed by tetrahedra, without the spins' canting", "program": "dft", "known_error": "On 20 ferromagnetic metals in our tests, given their measured structures and orders, it had the measured easy direction for 16 and the anisotropy constant within a factor of two for 10, but another order can reverse its sign. r²SCAN has no unique form for spins that can tilt. On 60 random magnets with small cells, in the DFT code but with smearing, older PAW data and coarser k-meshes, the spin–orbit part in its multicollinear form, which we trust less, differed from the projected form's by a median of 21%, and had the other sign for 6."}, "notes": ["The anisotropy is for 0 K, and includes the dipolar energy. We haven't tested the orbital moments against measurements.", "An element's sites are numbered as they come in the structure.", "The remaining notes are on the crystal's structure and ground state.", "r²SCAN puts the magnetic metals Cr, Fe and Co too low in energy beside many of their compounds, so one that has been made can seem unstable, most of all where that element is among its competing phases.", "r²SCAN can give a metal moments that are too large, or that the real one lacks, and can choose the wrong order."], "caution": "The crystal's structure or ground state is in some doubt; see the notes after the results.", "structure": {"cell": {"a": 4.081, "c": 5.785}, "sites": [["Fe", "1a", 0, 0, 0], ["Fe", "1d", 0.5, 0.5, 0.5], ["Fe", "4i", 0, 0.5, 0.2584], ["Co", "1b", 0, 0, 0.5], ["Rh", "1c", 0.5, 0.5, 0]], "relaxed_in": "r²SCAN", "starting_structure": "a calculated one from the Open Quantum Materials Database"}, "values": {"anisotropy_constant_MJ_per_m3": -0.035, "anisotropy_energy_meV_per_magnetic_atom": -0.003, "easy_plane_at_right_angles_to": "c", "direction_is_clear_of_the_k_point_error": true, "field_that_turns_it_out_of_the_plane_T": 0.038, "spin_magnetisation_T": 2.34, "orbital_moments_μB": {"spins along c": {"Fe1": 0.062, "Fe2": 0.052, "Fe3": 0.056, "Co": 0.075, "Rh": 0.058}, "spins along a": {"Fe1": 0.061, "Fe2": 0.053, "Fe3": 0.056, "Co": 0.075, "Rh": 0.057}}}, "ground_state": {"method": "r²SCAN", "program": "dft", "energy_above_hull_meV_per_atom": 24, "magnetic_order": "ferromagnetic"}, "notes_on_the_results": {"notes": ["Spin–orbit coupling is added to the collinear state by second variation. In r²SCAN the spin moments within atomic spheres are Fe1 2.79, Fe2 2.64, Fe3 3.00, Co 1.97, Rh 0.95 μB. The magnetic atoms are taken to be those of Fe1, Fe2, Fe3 and Co.", "The spins lie in the plane at right angles to c. Along c they cost 0.0030 meV per magnetic atom more, so K = −0.0354 MJ/m³, to within about 0.0161 from the k-points and how they are summed.", "In meV per magnetic atom, the energy along a less that along c is made of −0.0032 from spin–orbit coupling in second variation with smearing, +0.0010 from removing the smearing and −0.0008 from the dipolar fields between the atoms (without a sample's shape). Half the change in each element's spin–orbit energy is Fe +0.0007, Co −0.0010, Rh −0.0027. That splits what two elements cause together equally between them, and would add up to the first part if second order were exact.", "Orbital moments are means over a site's atoms, projected on orthogonalised (Löwdin) atomic orbitals, in second variation, and positive where parallel to the atom's spin.", "As a magnet it has no easy axis, and so no magnetic hardness.", "The dipolar part is summed over the spin density of the run without spin–orbit coupling. It leaves out each atom's field on itself, taking an atom to be all the points that lie nearest to it.", "In its projected form, r²SCAN sees the spin density only along the direction that is being tested, so a tilt of the spins away from that direction has no exchange field. Symmetry lets the spins cant when they lie along some of these directions. The projected form leaves out the energy of that canting, which can exceed the whole anisotropy, and reverse its sign.", "The finest k-mesh has 4,536 points. The directions' energies are summed on it by tetrahedra, which have no smearing but converge more slowly with the k-mesh. The density, the spin and orbital moments and the elements' shares have a Gaussian smearing of 0.1 eV. The PAW data and the cutoff, of 561 eV, are the defaults of the DFT code.", "The remaining notes are on the crystal's structure and ground state.", "The ground state leaves out spin–orbit coupling, which is strong on Rh, and can change or remove the moments, and with them the order and any gap."]}, "run_times": {"this_property": ["r²SCAN single point (8 atoms, 567 k-points, spin-polarised): 60 s on 4 vCPUs (Intel Xeon).", "NumPy and SciPy, dipolar sum over the spin density: 8 s on 4 vCPUs (Intel Xeon).", "r²SCAN single point with force-theorem magnetic anisotropy, continued from the converged state (8 atoms, 567 k-points, 4,536-point k-mesh for the non-self-consistent bands, spin-polarised): 7.7 min on 4 vCPUs (Intel Xeon).", "Together these used 35 vCPU-minutes."]}}